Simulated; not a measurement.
{"formula": "SiC", "space_group": "R3m", "property": "Pockels effect", "method": {"name": "r²SCAN perturbation theory for χ⁽²⁾, the Raman tensors, the Born charges and the vibrations at Γ, in a clamped cell at 0 K and at low optical frequency", "program": "The DFT code for χ⁽²⁾, the Raman tensors and the refractive indices for the vibrations, the Born charges and the clamped permittivity for the crystal's structure, with our own scripts for combining those by Veithen, Gonze and Ghosez's formula", "known_error": "In our tests on ten bulk crystals with gaps over 1.5 eV in r²SCAN, a main entry was typically 16% from the measured one and 0.6 to 1.3 times it, but three or four times off against films of AlN and GaN, and other entries were rougher."}, "notes": ["r is in Voigt's notation, with x along a and z along c. Symmetry gives the entries that aren't listed, and all change sign in the inverted crystal.", "Each largest value is over all polarisations of the light and directions of the field. The field's sense, which isn't given, is the one that makes r positive, and its parts' signs follow that.", "A field E changes the refractive index n by −n³rE/2.", "The remaining notes are on the crystal's structure and ground state.", "The gap in r²SCAN is typically 20 to 30% too narrow, by our tests."], "structure": {"cell": {"a": 3.078, "c": 128.457}, "sites": [["Si", "3a", 0, 0, 0], ["Si", "3a", 0, 0, 0.0392], ["Si", "3a", 0, 0, 0.0784], ["Si", "3a", 0, 0, 0.1177], ["Si", "3a", 0, 0, 0.1569], ["Si", "3a", 0, 0, 0.1961], ["Si", "3a", 0, 0, 0.2353], ["Si", "3a", 0, 0, 0.2745], ["Si", "3a", 0, 0, 0.3138], ["Si", "3a", 0, 0, 0.3922], ["Si", "3a", 0, 0, 0.4706], ["Si", "3a", 0, 0, 0.549], ["Si", "3a", 0, 0, 0.6275], ["Si", "3a", 0, 0, 0.6863], ["Si", "3a", 0, 0, 0.7647], ["Si", "3a", 0, 0, 0.8432], ["Si", "3a", 0, 0, 0.9216], ["C", "3a", 0, 0, 0.0147], ["C", "3a", 0, 0, 0.0539], ["C", "3a", 0, 0, 0.0931], ["C", "3a", 0, 0, 0.1324], ["C", "3a", 0, 0, 0.1716], ["C", "3a", 0, 0, 0.2108], ["C", "3a", 0, 0, 0.25], ["C", "3a", 0, 0, 0.2892], ["C", "3a", 0, 0, 0.3285], ["C", "3a", 0, 0, 0.4069], ["C", "3a", 0, 0, 0.4854], ["C", "3a", 0, 0, 0.5638], ["C", "3a", 0, 0, 0.6422], ["C", "3a", 0, 0, 0.701], ["C", "3a", 0, 0, 0.7795], ["C", "3a", 0, 0, 0.8579], ["C", "3a", 0, 0, 0.9363]], "relaxed_in": "r²SCAN", "starting_structure": "a measured one from the Crystallography Open Database"}, "values": {"largest_r_pm_per_V": 0.33, "largest_n3r_pm_per_V": 5.57, "largest_n3r_over_the_permittivity_along_the_field_pm_per_V": 0.57, "of_the_largest_r": {"light_polarised": "at θ = 56° from z and φ = 30° from x", "field": "at θ = 63° from z and φ = 30° from x", "electrons_part_pm_per_V": 0.52, "ions_part_pm_per_V": -0.2, "clamped_permittivity_along_the_field": 9.88, "vibrations_that_give_most": [{"frequency_cm-1": 801, "part_pm_per_V": -0.21, "kinetic_energy": "70% on C and 30% on Si"}]}, "r_pm_per_V": {"r51": 0.29, "r13": 0.27, "r33": -0.12, "r22": -0.03}, "electrons_parts_pm_per_V": {"r51": 0.53, "r13": 0.55, "r33": -0.83, "r22": -0.05}, "ions_parts_pm_per_V": {"r51": -0.24, "r13": -0.28, "r33": 0.7, "r22": 0.02}, "refractive_indices_for_light_polarised": {"across c": 2.561, "along c": 2.609}}, "measured": ["Measured on SiC (6H, P63mc): refractive index 2.6488 (at 589 nm, in the basal plane, prism).", "Measured on SiC (moissanite, hexagonal, P63mc): refractive index 2.69 (single crystal, at 589 nm, along c).", "Measured on SiC (moissanite, hexagonal, Z = 6, P63mc): refractive index 2.654 (at 589 nm, in the basal plane).", "Measured on SiC (4-layer polytype, P63mc): refractive index 2.6041 (along c, 300 K, Cauchy fit).", "Measured on SiC (hexagonal moissanite, P63mc): refractive index 2.691 (single crystal, at 589 nm, along c)."], "ground_state": {"method": "r²SCAN", "program": "dft", "energy_above_hull_meV_per_atom": 0, "magnetic_order": "none"}, "notes_on_the_results": {"notes": ["The electrons' response keeps r²SCAN's own gap, which is about 2.7 eV on its k-mesh, though a mesh can miss the band edges. The cell is clamped, as above its acoustic resonances, so the part that a piezoelectric strain adds is left out.", "The product n³r is largest for about the same light and field as r.", "The ratio of n³r to the clamped permittivity along the field is largest for about the same light and field as r.", "The structure was relaxed with older ones. The vibrations and the Born charges have the older ones too."]}, "run_times": {"this_property": ["r²SCAN DFPT Γ-point phonons, permittivity and Born charges with their ground state (34 atoms, 64 k-points, further k-points of its own for the field's response): 3.0 min on 16 vCPUs (AMD EPYC).", "r²SCAN DFPT Raman tensors and χ⁽²⁾ with their ground state (34 atoms, 25 k-points, further k-points of its own for the field's response): 8.3 min on 16 vCPUs (Intel Xeon).", "Together these used 3.0 vCPU-hours."]}}